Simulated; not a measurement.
{"material": "amorphous MgAl₂O₄", "defect": "Te in place of Al", "method": "These results are calculated by density functional theory, in the hybrid HSE06 unless a key names another functional. The film is modelled by 6 periodic cells, with no surface, which were chosen from 8 for a low energy and a wide gap. First the learned potential PET-MAD-S 1.6 quenched them from the melt at about 60 K/ps, with springs to keep hot anions from pairing. r²SCAN then aged each by keeping whichever of over 100 local disturbances lowered it, and r²SCAN+rVV10 relaxed it to zero stress. Plain r²SCAN then relaxed its atoms once more. Each site is a random Al atom of a cell. The film only relaxes about the defect, and isn't melted or annealed with it, so an impurity that was there during growth may be bonded otherwise. Our plane-wave PAW DFT code relaxed each charge at fixed volume and spin, first in r²SCAN (500 eV) from distorted starts and from the neighbouring charges' structures, and then in HSE06 (450 eV) from the best of those, at the k-point (¼, ¼, ¼), with Γ too for the band edges. Spin–orbit coupling and zero-point motion are left out. Charged cells have Kumagai and Oba's correction, and vertical levels that of Gake et al., both in our own code, with the film's dielectric constants from perturbation theory in r²SCAN, at Γ in one to three of its cells.", "known_error": "In our tests, mostly on vacancies, H and main-group guests in oxides and nitrides, a site's thermodynamic level in HSE06 moved by 0.05 eV in VASP at the same structures (root mean square), by 0.2 in a cell four times as large, and by 0.2 with 60% more starts, which moved a mean of six sites by 0.1. Most hardly moved, and a few by 1 eV or more. Those starts moved HSE06's vertical levels by 0.4 eV, and formation energies in both HSE06 and r²SCAN by 0.2, apart from two sites in Si₃N₄. Where we compared them, HSE06's gaps of such cells lay from about 1.5 eV under measured ones (SiO₂ and AlN) to about 1 over (Nb₂O₅), so whether a level near an edge is in a real film's gap isn't settled.", "check_against_measurements": "In HSE06, eleven vertical levels in amorphous oxides were 0.9 eV from measured absorption, photoemission and detrapping energies (root mean square), which misses our bar of 0.6, though an absorption also has the attraction that these leave out. The error in a change was 1.2 eV, against 2.1 for predicting none. HSE06's thermodynamic levels in two silicate glasses failed against redox potentials in melts: under 80% of pairs were in order, and changes were worse than predicting none. A melt compensates each charge and these cells don't, and the errors follow the defect's charge, by about 1 eV for each unit.", "definitions": "A level is the Fermi level at which two relaxed charges are equal in energy, whatever barrier lies between them. A vertical level keeps the atoms of its first charge, and has no attraction between electron and hole. Each method's edges are its own highest filled and lowest empty levels of the same cell with nothing added. They can be tail states, and they and the film's own traps can lie on the miscoordinated atoms that a fast quench leaves. U is the level at which a charge gains an electron less that at which it loses one. It is given only at sites where every carrier is on or beside the defect, and the spin on the Te changes in both steps with no bond between anions made or broken, so its mean needn't be the difference of the mean levels. A carrier counts as spread if under about half of it lies in a sphere of 15 atoms' volume. So small a cell can't hold a shallow, hydrogen-like state. A state with no unpaired electron is spin-restricted. Each method has its own state of each charge, which is the lowest that it found, except that one with a spread carrier has to be 0.7 eV lower to count, and one with a carrier trapped elsewhere 0.5 eV. Charges that weren't tried can be lower, as the film itself can trap further carriers. A bond is any contact within 0.45 Å of the covalent radii's sum that no third atom bridges at over 80°. Formation energies have the Fermi level at the method's own valence edge, and exchange atoms with trigonal Te and fcc Al. They leave out what the glass itself gained, where undoing the defect shows a gain. If the Te held all the change, its formal valence would be the charge plus 3. An atom's spin or share is that in its Voronoi cell.", "charges_tried": ["+3", "+2", "+1", "0"], "site": "5 of 6", "place_angstrom": [7.39, 5.6, 9.56], "bonds_of_the_Al_that_was_there_in_r2scan": "O at 1.72, O at 1.76, O at 1.77, O at 1.90 Å", "the_host_cells_atoms_by_number_of_bonds_in_r2scan": {"Al": {"4": 20, "5": 8, "6": 2}, "Mg": {"4": 2, "5": 10, "6": 3}, "O": {"2": 1, "3": 31, "4": 27, "5": 1}}, "structure_before_relaxing_made_from_the_r2scan_host": {"lattice_angstrom": [[10.273, 0.013, -0.194], [0.013, 10.474, -0.125], [-0.193, -0.126, 10.671]], "positions_angstrom": {"Al1": [0.0, 4.63, 5.77], "Al2": [-0.74, 8.29, 9.81], "Al3": [2.14, 2.19, 1.51], "Al4": [6.26, 0.18, 3.02], "Al5": [10.37, 5.87, 7.88], "Al6": [6.32, 7.61, 3.11], "Al7": [8.72, 0.2, 7.76], "Al8": [4.37, 4.16, 2.86], "Al9": [6.76, 8.3, 8.39], "Al10": [1.55, 3.83, 8.98], "Al11": [5.76, 2.62, 5.35], "Al12": [2.84, 1.79, 7.32], "Al13": [0.47, 4.34, 3.22], "Al14": [10.03, 9.59, 5.13], "Al15": [5.67, 7.75, 0.19], "Al16": [7.42, 4.69, 3.81], "Al17": [0.39, 2.0, 6.72], "Al18": [4.22, 7.07, 7.0], "Al19": [1.99, 5.23, 0.73], "Al20": [8.89, 7.08, 4.88], "Al21": [1.87, 9.85, 3.3], "Al22": [3.37, 7.09, 2.07], "Al23": [8.21, 9.26, 1.19], "Al24": [4.04, 2.25, 9.88], "Al25": [3.21, 9.49, 5.88], "Al26": [6.65, 3.67, 0.79], "Al27": [2.37, 7.4, 9.91], "Al28": [8.36, 1.2, 10.35], "Al29": [5.61, 0.79, 7.33], "Mg30": [6.28, 5.41, 6.61], "Mg31": [3.41, 10.07, 0.82], "Mg32": [1.05, 0.64, 9.88], "Mg33": [7.96, 3.09, 7.39], "Mg34": [3.9, 9.6, 8.66], "Mg35": [5.98, 0.21, 10.63], "Mg36": [9.9, 3.89, 0.16], "Mg37": [1.71, 7.2, 4.77], "Mg38": [6.58, 9.02, 5.76], "Mg39": [1.33, 8.95, 7.93], "Mg40": [2.93, 4.34, 5.94], "Mg41": [3.59, 1.8, 4.21], "Mg42": [4.37, 4.91, 9.1], "Mg43": [9.98, 1.05, 2.37], "Mg44": [0.39, 7.25, 2.09], "O45": [5.7, 1.5, 4.0], "O46": [10.15, 7.26, 3.76], "O47": [1.33, 4.84, 7.26], "O48": [9.46, 6.09, 6.3], "O49": [1.82, 7.02, 0.8], "O50": [4.99, 0.96, 9.04], "O51": [2.54, 5.44, 9.72], "O52": [7.84, 9.97, 10.31], "O53": [6.24, 9.16, 3.88], "O54": [4.87, 9.74, 6.64], "O55": [8.09, 7.31, 9.12], "O56": [8.47, 1.66, 8.68], "O57": [9.7, 8.46, 0.71], "O58": [0.56, 7.33, 8.94], "O59": [0.38, 5.21, 1.72], "O60": [7.21, 9.8, 7.57], "O61": [4.3, 3.75, 4.61], "O62": [-0.16, 4.63, 9.3], "O63": [9.19, 4.47, 3.9], "O64": [2.23, 8.13, 3.03], "O65": [3.18, 5.26, 2.06], "O66": [3.04, 1.4, 0.02], "O67": [9.75, 0.51, 6.35], "O68": [9.53, 3.25, 6.27], "O69": [-0.35, 9.75, 8.82], "O70": [7.2, 2.04, 0.5], "O71": [3.58, 2.65, 2.39], "O72": [1.2, 8.77, 5.97], "O73": [5.58, 8.85, 9.58], "O74": [4.86, 6.79, 2.92], "O75": [3.26, 3.12, 8.54], "O76": [2.59, 0.02, 7.49], "O77": [5.27, 10.39, 1.46], "O78": [1.7, 3.54, 0.2], "O79": [7.38, 6.5, 4.08], "O80": [0.81, 2.7, 2.74], "O81": [6.86, 1.73, 6.55], "O82": [6.26, 4.2, 2.49], "O83": [1.39, 5.01, 4.65], "O84": [1.92, 0.38, 2.01], "O85": [6.06, 7.38, 7.02], "O86": [0.24, 10.21, 3.8], "O87": [3.47, 7.71, 5.59], "O88": [10.11, 1.62, 0.37], "O89": [4.01, 7.94, 0.6], "O90": [4.95, 3.56, 10.54], "O91": [1.08, 2.06, 8.36], "O92": [7.18, 4.68, 8.12], "O93": [6.96, 7.98, 1.43], "O94": [2.16, 9.3, 9.86], "O95": [4.42, 1.91, 6.47], "O96": [6.82, 4.07, 5.32], "O97": [4.34, 5.33, 7.08], "O98": [3.04, -0.04, 4.55], "O99": [5.75, 6.18, 9.93], "O100": [3.27, 7.72, 8.31], "O101": [1.92, 2.39, 5.91], "O102": [8.03, 0.1, 2.45], "O103": [8.56, 8.67, 5.49], "O104": [8.01, 4.65, 0.22], "Te105": [7.39, 5.6, 9.56]}}, "gap_in_hse06_ev": 5.15, "gap_in_r2scan_ev": 4.05, "levels": [{"charges": "+3/+2", "above_valence_edge_in_hse06_ev": 0.78, "below_conduction_edge_in_hse06_ev": 4.37, "above_valence_edge_in_r2scan_ev": -0.25}, {"charges": "+2/+1", "above_valence_edge_in_hse06_ev": 0.69, "below_conduction_edge_in_hse06_ev": 4.46, "above_valence_edge_in_r2scan_ev": -0.15}, {"charges": "+1/0", "above_valence_edge_in_hse06_ev": 3.92, "below_conduction_edge_in_hse06_ev": 1.23, "above_valence_edge_in_r2scan_ev": 2.98}, {"charges": "+3/+1", "above_valence_edge_in_hse06_ev": 0.73, "below_conduction_edge_in_hse06_ev": 4.42, "above_valence_edge_in_r2scan_ev": -0.2}], "vertical_levels": [{"from_charge": "+3", "to_charge": "+2", "above_valence_edge_in_hse06_ev": 2.88, "below_conduction_edge_in_hse06_ev": 2.27}, {"from_charge": "+2", "to_charge": "+3", "above_valence_edge_in_hse06_ev": -1.1, "below_conduction_edge_in_hse06_ev": 6.25, "notes_on_hse06": ["Here it lies within the valence band."]}, {"from_charge": "+2", "to_charge": "+1", "above_valence_edge_in_hse06_ev": 2.29, "below_conduction_edge_in_hse06_ev": 2.86}, {"from_charge": "+1", "to_charge": "0", "above_valence_edge_in_hse06_ev": 5.55, "below_conduction_edge_in_hse06_ev": -0.41, "notes_on_hse06": ["Here it lies within the conduction band."]}, {"from_charge": "0", "to_charge": "+1", "above_valence_edge_in_hse06_ev": 1.0, "below_conduction_edge_in_hse06_ev": 4.15}], "u_by_charge_in_hse06_ev": {"+2": -0.09, "+1": 3.23}, "states_in_hse06": [{"charge": "+3", "unpaired_electrons": 0, "lowest_of_the_charges_tried_at_fermi_levels": "below 0.73 eV", "formation_energy_in_r2scan_ev": 4.9, "correction_included_in_hse06_ev": 2.42, "bonds_of_the_added_Te": "O at 1.84, O at 1.84, O at 1.87, O at 1.88, O at 1.97 Å", "other_minima": [{"uncorrected_energy_over_this_in_hse06_ev": 0.72, "unpaired_electrons": 2, "carriers": "some trapped elsewhere in the film"}], "unpaired_electrons_tried_in_either_method": [0, 2], "starts": {"HSE06": 2, "r²SCAN": 16}, "largest_force_ev_per_angstrom": 0.037, "relaxed_positions_of_atoms_that_moved_over_0.15_angstrom": {"Al2": [-0.71, 8.51, 9.82], "Al5": [10.31, 6.03, 7.92], "Al6": [6.51, 7.63, 3.1], "Al10": [1.77, 3.79, 8.96], "Al15": [5.56, 8.24, 0.74], "Al22": [3.33, 7.19, 1.92], "Al23": [8.36, 9.33, 1.21], "Al26": [6.55, 3.54, 0.9], "Mg30": [6.15, 5.39, 6.53], "Mg33": [7.89, 2.99, 7.18], "Mg36": [10.01, 3.67, 0.57], "O47": [1.15, 4.79, 7.53], "O57": [9.85, 8.58, 0.71], "O62": [-0.84, 5.14, 9.43], "O74": [5.06, 7.24, 2.3], "O77": [5.38, 10.06, 1.41], "O80": [0.69, 2.8, 2.61], "O81": [6.91, 1.51, 6.41], "O89": [3.84, 8.09, 0.42], "O92": [7.05, 4.58, 8.12], "O93": [7.25, 8.01, 1.49], "O94": [2.07, 9.41, 9.78], "O96": [6.85, 3.96, 5.41], "O99": [5.94, 6.16, 9.97], "O104": [8.01, 4.52, 0.37], "Te105": [7.63, 5.55, 9.57]}}, {"charge": "+2", "unpaired_electrons": 1, "carriers": "on or beside the defect", "formation_energy_in_r2scan_ev": 4.65, "correction_included_in_hse06_ev": 1.27, "bonds_of_the_added_Te": "O at 1.88, O at 1.93, O at 1.96, O at 1.98, O at 2.13 Å", "atoms_with_most_spin": [{"atom": "Te105", "spin": 0.32}, {"atom": "O99", "spin": 0.17, "from_the_added_atom_angstrom": 2.0, "bonds": "Al at 1.86, Te at 1.98, Mg at 2.12 Å"}, {"atom": "O55", "spin": 0.15, "from_the_added_atom_angstrom": 2.1, "bonds": "Al at 1.79, Al at 1.85, Te at 2.13 Å"}, {"atom": "O62", "spin": 0.15, "from_the_added_atom_angstrom": 2.0, "bonds": "Al at 1.79, Te at 1.96 Å"}], "unpaired_electrons_tried_in_either_method": [1], "starts": {"HSE06": 1, "r²SCAN": 17}, "largest_force_ev_per_angstrom": 0.016, "relaxed_positions_of_atoms_that_moved_over_0.15_angstrom": {"Al2": [-0.74, 8.49, 9.78], "Al5": [10.29, 6.0, 7.94], "Al6": [6.47, 7.65, 3.04], "Al10": [1.76, 3.79, 8.98], "Al15": [5.63, 7.76, 0.48], "Al22": [3.35, 7.17, 1.93], "Al26": [6.53, 3.45, 0.95], "Mg35": [5.98, 0.05, 10.62], "Mg36": [10.02, 3.63, 0.55], "O47": [1.18, 4.8, 7.51], "O55": [8.16, 7.47, 8.91], "O62": [-0.76, 5.02, 9.42], "O70": [7.08, 1.87, 0.52], "O74": [5.09, 7.06, 2.25], "O80": [0.7, 2.79, 2.63], "O89": [3.89, 8.02, 0.4], "O92": [7.04, 4.67, 8.32], "O93": [7.21, 7.99, 1.42], "O99": [5.85, 6.13, 10.14], "O104": [8.04, 4.26, 0.4], "Te105": [7.73, 5.59, 9.81]}}, {"charge": "+1", "unpaired_electrons": 0, "carriers": "on or beside the defect", "lowest_of_the_charges_tried_at_fermi_levels": "above 0.73 eV and below 3.92 eV", "formation_energy_in_r2scan_ev": 4.5, "correction_included_in_hse06_ev": 0.45, "bonds_of_the_added_Te": "O at 1.89, O at 1.92, O at 1.95, O at 2.25 Å", "other_minima": [{"uncorrected_energy_over_this_in_hse06_ev": 0.08, "unpaired_electrons": 0}, {"uncorrected_energy_over_this_in_hse06_ev": 1.04, "unpaired_electrons": 0}], "unpaired_electrons_tried_in_either_method": [0, 2], "starts": {"HSE06": 3, "r²SCAN": 35}, "largest_force_ev_per_angstrom": 0.017, "relaxed_positions_of_atoms_that_moved_over_0.15_angstrom": {"Al2": [-0.72, 8.44, 9.73], "Al6": [6.49, 7.68, 3.03], "Al15": [5.63, 7.78, 0.48], "Al22": [3.35, 7.16, 1.93], "Al26": [6.5, 3.45, 0.93], "Mg30": [6.32, 5.47, 6.75], "Mg35": [5.93, 0.06, 10.61], "Mg36": [10.04, 3.69, 0.28], "O55": [8.16, 7.58, 8.83], "O57": [9.81, 8.54, 0.63], "O60": [7.14, 9.92, 7.51], "O70": [7.0, 1.84, 0.55], "O74": [5.09, 7.09, 2.26], "O77": [5.27, 10.2, 1.47], "O89": [3.89, 7.98, 0.39], "O92": [7.25, 4.77, 8.35], "O93": [7.22, 8.0, 1.41], "O99": [5.89, 6.12, 10.19], "O104": [8.02, 4.18, 0.36], "Te105": [7.75, 5.67, 9.94]}}, {"charge": "0", "unpaired_electrons": 1, "carriers": "on or beside the defect", "lowest_of_the_charges_tried_at_fermi_levels": "above 3.92 eV", "formation_energy_in_r2scan_ev": 7.48, "bonds_of_the_added_Te": "O at 1.91, O at 2.04, O at 2.04, Al at 2.94 Å", "atoms_with_most_spin": [{"atom": "Te105", "spin": 0.52}, {"atom": "O55", "spin": 0.12, "from_the_added_atom_angstrom": 2.6, "bonds": "Al at 1.75, Al at 1.78 Å"}], "unpaired_electrons_tried_in_either_method": [1], "starts": {"HSE06": 2, "r²SCAN": 30}, "largest_force_ev_per_angstrom": 0.03, "relaxed_positions_of_atoms_that_moved_over_0.15_angstrom": {"Al1": [0.02, 4.68, 6.05], "Al2": [-0.74, 8.47, 9.81], "Al5": [10.07, 6.02, 8.13], "Al6": [6.48, 7.65, 2.96], "Al8": [4.22, 4.15, 2.96], "Al10": [1.66, 3.79, 9.08], "Al13": [0.5, 4.47, 3.48], "Al14": [10.03, 9.41, 5.06], "Al15": [5.61, 7.74, 0.37], "Al16": [7.53, 4.59, 3.57], "Al20": [8.9, 6.87, 4.82], "Al22": [3.35, 7.21, 1.91], "Al26": [6.63, 3.46, 1.13], "Mg36": [9.91, 3.67, 0.9], "Mg43": [9.83, 1.12, 2.48], "O46": [10.22, 7.41, 3.83], "O47": [1.05, 4.82, 7.66], "O48": [9.38, 6.12, 6.46], "O55": [8.27, 7.5, 8.85], "O57": [9.82, 8.58, 0.72], "O59": [0.45, 5.32, 1.95], "O62": [-0.82, 4.89, 9.58], "O63": [9.29, 4.84, 4.23], "O65": [3.16, 5.39, 2.21], "O70": [7.15, 1.98, 0.34], "O71": [3.37, 2.7, 2.54], "O74": [5.09, 7.08, 2.17], "O78": [1.54, 3.6, 0.27], "O79": [7.37, 6.45, 3.91], "O80": [0.65, 2.83, 2.79], "O82": [5.93, 4.24, 2.59], "O83": [1.45, 5.06, 4.93], "O89": [3.88, 8.09, 0.39], "O92": [7.04, 4.61, 8.2], "O93": [7.17, 8.04, 1.34], "O103": [8.54, 8.53, 5.44], "O104": [8.2, 3.88, 1.96], "Te105": [7.52, 5.31, 9.91]}}]}